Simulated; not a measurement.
{"formula": "Y2FeRu5B2", "space_group": "P4/mbm", "property": "electric field gradients and quadrupole couplings", "method": {"name": "r²SCAN", "program": "dft", "known_error": "In our tests on 74 crystals, none a known magnet or with a U, 83 quadrupole couplings lay typically 10% from the measured ones, but small ones can be far off, and in four salts with nearly degenerate d orbitals Fe's Mössbauer splittings were mostly 1.6 to 3 times too large."}, "notes": ["The gradients are for atoms at rest. Vzz is the tensor's principal value of largest size. A coupling is the size of eQVzz/h, for the isotope's tabulated quadrupole moment Q (Stone, IAEA, INDC(NDS)-0833, 2021). A site's number counts its element's sites in the structure's order.", "The gradients are those of the magnetic state, whose order, uneven filling of the orbitals or slight distortion can give a site a gradient or an asymmetry that the structure's symmetry forbids. Where it makes a site's atoms differ, the largest is given. An NQR line leaves out the hyperfine field of that order, which would split it.", "The remaining notes are on the crystal's structure and ground state.", "r²SCAN puts the magnetic metals Cr, Fe and Co too low in energy beside many of their compounds, so one that has been made can seem unstable, most of all where that element is among its competing phases.", "r²SCAN can give a metal moments that are too large, or that the real one lacks, and can choose the wrong order."], "caution": "Some of these results are doubtful; see the notes after them.", "structure": {"cell": {"a": 9.476, "c": 3.087}, "sites": [["Y", "4g", 0.1756, 0.6756, 0], ["Fe", "2a", 0, 0, 0], ["Ru", "2c", 0, 0.5, 0.5], ["Ru", "8j", 0.0692, 0.2152, 0.5], ["B", "4g", 0.3768, 0.8768, 0]], "relaxed_in": "r²SCAN", "starting_structure": "a calculated one from the Alexandria database"}, "values": {"sites": {"Y": {"Vzz_1e21_V_per_m2": 11.4, "asymmetry": 0.46}, "Fe": {"Vzz_1e21_V_per_m2": -1.48, "asymmetry": 0.0}, "Ru1": {"Vzz_1e21_V_per_m2": -8.22, "asymmetry": 0.83, "isotope": "101Ru", "quadrupole_coupling_size_MHz": 91.4, "highest_NQR_line_MHz": 24.9}, "Ru2": {"Vzz_1e21_V_per_m2": 4.38, "asymmetry": 0.44, "isotope": "101Ru", "quadrupole_coupling_size_MHz": 48.8, "highest_NQR_line_MHz": 14.1}, "B": {"Vzz_1e21_V_per_m2": 0.11, "asymmetry": 0.32, "Vzz_axis": "at right angles to c", "isotope": "11B", "quadrupole_coupling_size_MHz": 0.106, "highest_NQR_line_MHz": 0.054}}}, "ground_state": {"method": "r²SCAN", "program": "dft", "energy_above_hull_meV_per_atom": 33, "magnetic_order": "antiferromagnetic"}, "notes_on_the_results": {"notes": ["At B, a coarser mesh of k-points changes the gradient by 6%.", "By Löwdin's projections, B's p orbital along the axis of Vzz holds 0.85 electrons, and the two across it 0.85 each on average. These counts move charge from anions to cations, so they compare only between sites with like neighbours, and to about 0.03 electron. In our tests an imbalance of under 0.2 electron followed the gradient poorly.", "At Y, Fe, Ru1 and Ru2, a coarser mesh of k-points may change the gradient by up to a quarter, or by 0.04 × 10²¹ V/m² where it is small.", "Where the asymmetry is near 1, Vzz's sign and axis say little.", "The remaining notes are on the crystal's structure and ground state.", "A non-collinear magnetic order, of which none was calculated, is likely to be lower."]}, "run_times": {"this_property": ["r²SCAN single point with electric field gradients, 2 runs (20 atoms, spin-polarised): 84 s (650 k-points) and 92 s (324 k-points) on 16 vCPUs (Intel Xeon).", "r²SCAN single point (20 atoms, 324 k-points, spin-polarised): 83 s on 16 vCPUs (Intel Xeon).", "Together these used 69 vCPU-minutes."]}}